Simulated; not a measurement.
{"material": "amorphous La₀.₈Y₀.₂O₁.₅ on monolayer MoS₂", "family": "amorphous insulators on monolayer channels", "design": {"channel": "MoS2", "host": "La", "guest": "Y", "share": 0.2, "nitrogen": 0}, "what": "one cell of amorphous La₀.₈Y₀.₂O₁.₅", "formula": "La29Y7O54", "method": "Quenched from the melt with the learned potential PET-MAD, which also gave the vibrations, and relaxed with its cell in r²SCAN (our DFT code). The gap with vibrations is from one snapshot, so its difference from the gap at rest is noisy. A gap is at Γ. It passes over one filled level for every 20 anions, and up to as many empty ones that are spread over fewer than ten atoms. The optical permittivity is from r²SCAN in VASP.", "check_against_measurements": {"summary": "This method failed its check, against 20 barriers for holes by photoemission on MoS₂ and WS₂ of one or more layers. A change of insulator was 1.31 eV off (root mean square), where 0.5 was allowed and predicting no change gives 1.28. The values were 1.0 eV off, and the worst, one each of TiO₂ and ZnO, 2.5 eV. Three changes of channel on silica were 0.95 eV off, against 0.57. Six conduction edges by internal photoemission were from 0.4 eV too low to 1.4 eV too high. These figures are from before hydrogen was tethered to the anions in the melt. The channel's gap, which the barrier for electrons subtracts, is unchecked, as are the density, the permittivity and the bonds.", "properties": {}}, "caveats": ["By our own rule, a cell is partly crystallised if its cations' strongest Bragg peak is over half a perfect crystal's. Glassy ones have 0.15 to 0.4 of it, and some lie between.", "The hybrid's gaps of these glasses can miss those of real films by about 2 eV either way. Silica's is 9.9 eV against a measured 8.9 (Afanas'ev and Stesmans, 2000)."], "quench_ps": 13.8, "partly_crystallised": false, "density_g_cm3": 5.965, "optical_permittivity_zz": 4.275, "gap_ev": {"r2scan": 3.865, "hse06": 4.832, "dielectric_dependent_pbe0": 5.429, "dielectric_dependent_pbe0_with_vibrations": 5.197}, "cations": {"La": {"anions_around": 6.276, "median_bond_angstrom": 2.455}, "Y": {"anions_around": 6.0, "median_bond_angstrom": 2.284}}, "largest_force_left_ev_angstrom": 0.02, "structure_from_learned_potential": {"lattice_angstrom": [[11.446, 0.0, 0.0], [0.0, 11.446, 0.0], [0.0, 0.0, 11.446]], "sites_fractional": [["La", 0.681, 0.9876, 0.0655], ["O", 0.7309, 0.1391, 0.2046], ["O", 0.0644, 0.7285, 0.7], ["La", 0.8668, 0.0323, 0.332], ["Y", 0.4533, 0.9777, 0.58], ["O", 0.7642, 0.725, 0.0162], ["La", 0.5318, 0.2791, 0.0489], ["O", 0.1123, 0.3496, 0.5457], ["O", 0.3151, 0.2268, 0.3179], ["O", 0.3978, 0.4585, 0.4878], ["O", 0.1566, 0.4513, 0.8537], ["La", 0.0296, 0.4613, 0.0206], ["O", 0.8959, 0.9592, 0.0534], ["O", 0.6316, 0.6025, 0.7774], ["La", 0.8006, 0.3102, 0.8393], ["La", 0.1429, 0.2216, 0.1883], ["O", 0.7752, 0.7849, 0.4974], ["La", 0.5408, 0.1335, 0.3276], ["La", 0.6544, 0.5567, 0.9799], ["O", 0.5945, 0.9772, 0.7139], ["O", 0.7359, 0.9003, 0.2483], ["La", 0.9792, 0.4292, 0.396], ["O", 0.5096, 0.8796, 0.0132], ["O", 0.0776, 0.0451, 0.2669], ["O", 0.6568, 0.1607, 0.9302], ["O", 0.8846, 0.2369, 0.4123], ["O", 0.9509, 0.9855, 0.5346], ["La", 0.2456, 0.9695, 0.365], ["La", 0.995, 0.7833, 0.5046], ["La", 0.3088, 0.2714, 0.5308], ["La", 0.334, 0.5293, 0.9276], ["Y", 0.7892, 0.3207, 0.21], ["O", 0.8862, 0.3546, 0.6503], ["O", 0.1977, 0.7879, 0.45], ["La", 0.5021, 0.4613, 0.6904], ["O", 0.5051, 0.7855, 0.5578], ["O", 0.4897, 0.0917, 0.1374], ["La", 0.5968, 0.522, 0.3464], ["La", 0.7128, 0.2817, 0.5305], ["La", 0.3474, 0.6628, 0.5203], ["O", 0.4955, 0.169, 0.548], ["O", 0.7394, 0.375, 0.0347], ["O", 0.9778, 0.3396, 0.1863], ["La", 0.3505, 0.998, 0.0136], ["O", 0.0865, 0.8964, 0.907], ["O", 0.3457, 0.3054, 0.7277], ["O", 0.852, 0.1162, 0.7328], ["O", 0.2851, 0.6059, 0.1055], ["La", 0.7692, 0.6299, 0.6345], ["La", 0.1596, 0.6848, 0.2444], ["Y", 0.0693, 0.9171, 0.1148], ["O", 0.802, 0.8081, 0.7466], ["O", 0.2651, 0.8628, 0.1671], ["O", 0.1415, 0.4938, 0.2988], ["O", 0.2656, 0.0341, 0.5545], ["O", 0.9072, 0.5351, 0.8494], ["La", 0.8271, 0.7166, 0.2034], ["Y", 0.2159, 0.2581, 0.8736], ["La", 0.0008, 0.1804, 0.6001], ["La", 0.1783, 0.9156, 0.7242], ["O", 0.3773, 0.6278, 0.7327], ["O", 0.7996, 0.5121, 0.2815], ["O", 0.0157, 0.6774, 0.0826], ["O", 0.123, 0.1179, 0.7624], ["O", 0.6568, 0.4865, 0.5411], ["O", 0.6407, 0.3053, 0.7159], ["O", 0.1509, 0.0916, 0.0355], ["O", 0.3826, 0.1768, 0.9318], ["O", 0.9932, 0.8173, 0.2876], ["La", 0.9731, 0.0785, 0.9044], ["La", 0.516, 0.1609, 0.777], ["La", 0.332, 0.4438, 0.2497], ["Y", 0.4396, 0.7293, 0.1458], ["O", 0.3657, 0.9283, 0.7785], ["O", 0.6898, 0.0276, 0.4623], ["O", 0.6343, 0.3197, 0.3408], ["O", 0.9968, 0.2784, 0.9238], ["O", 0.5123, 0.4648, 0.1575], ["O", 0.9515, 0.5845, 0.5223], ["La", 0.9328, 0.747, 0.8906], ["La", 0.5189, 0.7839, 0.8065], ["O", 0.6046, 0.7059, 0.2547], ["La", 0.0454, 0.5008, 0.6944], ["O", 0.3744, 0.6416, 0.3188], ["Y", 0.7709, 0.9601, 0.6365], ["Y", 0.622, 0.8428, 0.3952], ["O", 0.4825, 0.6597, 0.9732], ["O", 0.4522, 0.9526, 0.3836], ["O", 0.2361, 0.3572, 0.06], ["O", 0.505, 0.4147, 0.9008]]}, "structure_after_r2scan": {"lattice_angstrom": [[11.55, -0.081, 0.107], [-0.081, 11.806, 0.211], [0.107, 0.211, 11.263]], "sites_fractional": [["La", 0.6755, 0.9973, 0.0693], ["O", 0.7162, 0.1335, 0.2198], ["O", 0.0972, 0.7785, 0.6941], ["La", 0.8561, 0.0205, 0.3254], ["Y", 0.4624, 0.9807, 0.5858], ["O", 0.7883, 0.7475, 0.988], ["La", 0.5252, 0.2897, 0.0588], ["O", 0.1103, 0.3292, 0.5343], ["O", 0.3209, 0.2412, 0.3258], ["O", 0.3773, 0.4687, 0.4897], ["O", 0.165, 0.4569, 0.856], ["La", 0.0234, 0.4551, 0.0226], ["O", 0.8913, 0.0196, 0.0908], ["O", 0.6343, 0.6081, 0.7666], ["La", 0.7865, 0.3147, 0.8446], ["La", 0.1501, 0.2239, 0.1982], ["O", 0.7332, 0.6948, 0.427], ["La", 0.5366, 0.1333, 0.3307], ["La", 0.6662, 0.5674, 0.9737], ["O", 0.6017, 0.9718, 0.7296], ["O", 0.7101, 0.8826, 0.2427], ["La", 0.978, 0.4333, 0.3957], ["O", 0.5098, 0.8804, 0.0253], ["O", 0.0826, 0.0529, 0.2821], ["O", 0.6566, 0.1672, 0.9368], ["O", 0.8728, 0.2284, 0.4091], ["O", 0.9396, 0.9807, 0.5245], ["La", 0.2468, 0.9578, 0.3666], ["La", 0.0035, 0.7827, 0.5207], ["La", 0.3029, 0.2545, 0.5424], ["La", 0.3357, 0.5313, 0.9506], ["Y", 0.7927, 0.3081, 0.2179], ["O", 0.8755, 0.3498, 0.6387], ["O", 0.1975, 0.7728, 0.4277], ["La", 0.4935, 0.4601, 0.6955], ["O", 0.4966, 0.7961, 0.5795], ["O", 0.4864, 0.0911, 0.1415], ["La", 0.6144, 0.5227, 0.3365], ["La", 0.7019, 0.2822, 0.5319], ["La", 0.3484, 0.6676, 0.526], ["O", 0.5019, 0.1658, 0.553], ["O", 0.737, 0.3798, 0.0415], ["O", 0.9834, 0.3301, 0.1893], ["La", 0.3558, 0.0003, 0.0228], ["O", 0.0547, 0.9125, 0.9177], ["O", 0.3488, 0.3013, 0.7295], ["O", 0.8478, 0.11, 0.7323], ["O", 0.3073, 0.6229, 0.1343], ["La", 0.7702, 0.6072, 0.6147], ["La", 0.146, 0.6947, 0.2223], ["Y", 0.0616, 0.9462, 0.1205], ["O", 0.84, 0.7895, 0.6815], ["O", 0.2424, 0.883, 0.1657], ["O", 0.1342, 0.5112, 0.2977], ["O", 0.2719, 0.0324, 0.5578], ["O", 0.9024, 0.5312, 0.8395], ["La", 0.8239, 0.7162, 0.1963], ["Y", 0.2201, 0.2623, 0.882], ["La", 0.987, 0.1722, 0.5845], ["La", 0.1842, 0.9468, 0.7405], ["O", 0.3784, 0.6252, 0.7352], ["O", 0.8167, 0.4916, 0.2858], ["O", 0.0139, 0.6522, 0.0687], ["O", 0.1209, 0.1398, 0.7569], ["O", 0.6444, 0.4707, 0.5405], ["O", 0.6296, 0.3044, 0.7236], ["O", 0.1509, 0.1106, 0.0297], ["O", 0.3833, 0.1835, 0.941], ["O", 0.9825, 0.8271, 0.2712], ["La", 0.9665, 0.0974, 0.9064], ["La", 0.5177, 0.1524, 0.7874], ["La", 0.3261, 0.4487, 0.2803], ["Y", 0.4703, 0.7266, 0.1424], ["O", 0.3719, 0.9455, 0.7934], ["O", 0.6824, 0.9892, 0.4741], ["O", 0.6327, 0.3178, 0.3371], ["O", 0.9887, 0.2946, 0.9], ["O", 0.4867, 0.4501, 0.1683], ["O", 0.9736, 0.5822, 0.5417], ["La", 0.9481, 0.7381, 0.8698], ["La", 0.5124, 0.7785, 0.7999], ["O", 0.6381, 0.646, 0.1643], ["La", 0.0401, 0.4584, 0.7002], ["O", 0.4689, 0.6884, 0.3464], ["Y", 0.7729, 0.9592, 0.6439], ["Y", 0.6026, 0.8244, 0.4012], ["O", 0.4884, 0.6595, 0.9675], ["O", 0.4479, 0.9563, 0.3898], ["O", 0.2326, 0.364, 0.0653], ["O", 0.5022, 0.4253, 0.9086]]}, "run_times": ["r²SCAN and HSE06 on the channel in our DFT code, 2 runs (3 to 12 atoms): 8 to 30 s each on 16 vCPUs (AMD EPYC, Intel Xeon).", "melt, quench and vibrations of the glass with PET-MAD, 6 runs (90 atoms): 1,531 to 1,682 s each on 4 vCPUs (AMD EPYC).", "r²SCAN relaxation of the glass in our DFT code, 6 runs (90 atoms): 115 to 492 s each on 16 vCPUs (AMD EPYC).", "levels of the glass in our DFT code, once with HSE06 and twice with dielectric-dependent PBE0, 6 runs (90 atoms): 257 to 524 s each on 16 vCPUs (AMD EPYC, Intel Xeon).", "melt and quench of the film with PET-MAD, 16 runs (112 atoms): 1,312 to 1,996 s each on 4 vCPUs (AMD EPYC).", "relaxation of the sheet on the film with PET-MAD and D3, 16 runs (148 atoms): 365 to 555 s each on 4 vCPUs (AMD EPYC).", "r²SCAN+rVV10 relaxation of the stack in our DFT code, 16 runs (148 atoms): 80 to 166 s each on 16 vCPUs (AMD EPYC, Intel Xeon)."]}